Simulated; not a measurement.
{"formula": "Hg3Bi4Sb2", "space_group": "P-1", "property": "band gap", "method": {"name": "HSE06, without phonons or spin–orbit coupling, but for the values that name the coupling", "program": "dft", "known_error": "In our tests HSE06 closed several narrow gaps, of up to 0.3 eV, and an optical one of 0.75 eV. A zero can also be false where the real crystal has a lower symmetry."}, "structure": {"cell": {"a": 6.538, "b": 9.267, "c": 9.377, "alpha": 88.94, "beta": 80.73, "gamma": 79.89}, "sites": [["Hg", "2i", 0.0034, 0.3333, 0.171], ["Hg", "2i", 0.2468, 0.0145, 0.4959], ["Hg", "2i", 0.4964, 0.6723, 0.8326], ["Bi", "2i", -0.0216, 0.3429, 0.8296], ["Bi", "2i", -0.0149, 0.0101, 0.1653], ["Bi", "2i", 0.4287, 0.6741, 0.5026], ["Bi", "2i", 0.4451, 0.3315, 0.833], ["Sb", "2i", -0.0212, 0.6609, 0.4968], ["Sb", "2i", 0.4445, 0.9992, 0.1564]], "relaxed_in": "r²SCAN+rVV10", "starting_structure": "a calculated one from the Alexandria database"}, "values": {"band_gap_eV": 0.0, "band_gap_with_spin_orbit_eV": 0.0}, "ground_state": {"method": "r²SCAN+rVV10", "program": "dft", "energy_above_hull_meV_per_atom": 56, "band_gap_eV": 0.0, "band_gap_with_spin_orbit_eV": 0.0, "magnetic_order": "none"}, "notes_on_the_results": {"notes": ["When HSE06 is made self-consistent with spin–orbit coupling, there is still no gap.", "The remaining notes are on the crystal's structure and ground state.", "Spin–orbit coupling takes the ground state's density of states at the Fermi level from 0.29 to 0.36 per eV per atom."]}, "run_times": {"this_property": ["HSE06 single point with band energies (18 atoms, 30 k-points, bands at 15 k-points): 7.4 min on 32 vCPUs (AMD EPYC).", "r²SCAN+SOC single point with band energies (18 atoms, 60 k-points, with a search for the band edges over many further k-points): 2.6 min on 16 vCPUs (Intel Xeon).", "HSE06+SOC single point with band energies (18 atoms, 30 k-points, bands at 4 k-points): 19 min on 8 vCPUs (AMD EPYC).", "r²SCAN single point (18 atoms, 24 k-points): 63 s on 4 vCPUs (Intel Xeon).", "r²SCAN single point (18 atoms, 192 k-points): 4 s on one H100 GPU.", "r²SCAN single point with band energies (18 atoms, 90 k-points, bands at 250 k-points): 3.2 min on 16 vCPUs (AMD EPYC).", "Together these used 8.1 vCPU-hours and 4 s of an H100."]}}